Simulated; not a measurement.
{"formula": "BeBr2", "space_group": "Ibam", "property": "relaxed structure and ground state", "method": {"name": "LDA", "program": "dft", "in_general": "The crystal is relaxed with density functional theory in a plane-wave PAW code, using LDA, the local density approximation, with spin. DFT starts from a learned potential's guess (PET-MAD or PET-OMat) where that lies near the starting structure, and from the starting structure too where the guess goes far. A few collinear magnetic orders are tried wherever a moment survives, and the relaxation keeps the starting symmetry unless such an order lowers it. All this is at 0 K, for perfectly ordered crystals, without zero-point energy, spin–orbit coupling, a Hubbard U or long-range dispersion forces.", "caveats": ["Its PAW files were made for PBE, and in tests two programs' LDA formation energies typically differed by 0.01 eV per atom, and by 0.02 in oxides."]}, "structure": {"cell": {"a": 5.363, "b": 10.039, "c": 5.429}, "sites": [["Be", "4a", 0, 0, 0.25], ["Br", "8j", 0.222, 0.1188, 0]], "relaxed_in": "LDA", "starting_structure": "a measured one from the Crystallography Open Database", "before_relaxation": {"space_group": "Ibam", "cell": {"a": 5.569, "b": 10.405, "c": 5.543}, "sites": [["Be", "4a", 0, 0, 0.25], ["Br", "8j", 0.2142, 0.115, 0]]}}, "values": {"volume_Å3_per_atom": 24.36, "density_g_per_cm3": 3.84, "formation_energy_eV_per_atom": -0.994, "band_gap_eV": 4.94, "least_direct_gap_eV": 5.02, "magnetic_order": "none"}, "measured": ["Measured at an unlisted temperature: a = 5.569 Å, b = 10.405 Å and c = 5.543 Å (Zhurnal Neorganicheskoi Khimii 45, 1619, 2000; COD 1526850). The relaxed volume is 9.0% smaller. In the measured cell, the relaxed fractional coordinates put every atom within 0.06 Å of its measured place."], "notes_on_the_results": {"notes": ["Relaxed BeBr₂: space group Ibam, 6 atoms in the primitive cell, 24.36 Å³ per atom, 3.84 g/cm³", "Neighbours: Be has 4 Br at 2.16 Å [BeBr₄ tetrahedron, angles 102 to 113°]. Br has 2 Be at 2.16 Å (78° apart). The shortest Be–Be distance is 2.71 Å.", "The strongest bonds, judged by their lengths, form chains, and the shortest contact between those is Br–Br at 3.76 Å.", "Formation energy: −0.994 eV per atom, from hcp Be (space group P6_3/mmc) and solid Br₂ (space group Cmce).", "Magnetism: no moments survive from a start with parallel spins.", "Band gap (LDA): 4.94 eV, indirect, from a point near k = (0.56, 0, 0) to Γ. The least direct gap is 5.02 eV, at Γ. Here k is in the reciprocal axes of the conventional cell."]}, "run_times": {"this_calculation": ["LDA single point (6 atoms, 72 k-points, spin-polarised): 4 s on 4 vCPUs (AMD EPYC).", "LDA relaxation, 2 runs (6 atoms): 5 s (72 k-points, 7 steps) and 5 s (245 k-points, 2 steps) on 4 vCPUs (AMD EPYC).", "LDA single point with band energies, 3 runs (6 atoms, 72 k-points): from 3 s (bands at 10 k-points) to 6 s (bands at 91 k-points) on 4 vCPUs (AMD EPYC), summing to 13 s.", "Together these used 1.8 vCPU-minutes."]}}